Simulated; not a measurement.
{"formula": "HfPd7Sb2", "space_group": "I4/mmm", "property": "optical response and colour of a metal", "method": {"name": "r²SCAN", "program": "dft", "known_error": "In our tests on 21 metals, its reflectance near 633 nm missed the measured one by 4 percentage points in the median, but by 19 to 28 in copper, TiN and AuAl₂, and in an earlier test by 38 in VN."}, "notes": ["The spectrum is that of independent particles, without local fields or spin–orbit coupling. The free electrons' damping isn't calculated, but taken as 0.1 eV. The transitions between bands are smeared by 0.1 eV, and their lifetimes, which would smooth peaks and dips, are left out.", "A reflectance is a flat surface's at normal incidence, and the colour is that of its mirror reflection in daylight. They and ε are means over polarisations. The film is free-standing and has that mean ε, and the sunlight is AM1.5G. The sphere is far smaller than the wavelength, and a value for a range is a mean over photon energy.", "The lowest plasmon is taken as the first energy at which ε₁ rises through zero with an ε₂ under 2, or under 5 if that zero is sharp."], "values": {"unscreened_plasma_energy_of_free_electrons_eV": 3.2, "least_unscreened_plasma_energy_over_polarisations_eV": 3.09, "polarisation_of_plasmon_and_onset": "none, as they are those of the mean ε", "lowest_plasmon_eV": null, "interband_onset_eV": null, "reflectance_percent": {"450 nm": 59, "550 nm": 60, "633 nm": 59, "650 nm": 58}, "permittivity_at_633_nm": {"ε1": 0.43, "ε2": 32}, "interband_ε2": {"0.5 eV": 32, "0.75 eV": 38, "1 eV": 48, "1.25 eV": 27, "1.5 eV": 22, "2 eV": 31, "3 eV": 13, "5 eV": 6.6}, "colour_CIELAB": {"L*": 82, "a*": -2, "b*": 0, "C*": 2}, "sunlight_absorbed_by_an_opaque_piece_percent": 42, "daylight_through_a_10_nm_film_percent": 16, "width_of_hyperbolic_range_eV": 0.0, "absorption_of_a_small_sphere_in_water_um2_per_um3": {"400 to 700 nm": 13, "700 to 1350 nm": 4.5}, "mean_interband_ε2_from_800_to_2500_nm": 34}, "structure": {"cell": {"a": 4.008, "c": 22.281}, "sites": [["Hf", "2a", 0, 0, 0], ["Pd", "2b", 0, 0, 0.5], ["Pd", "4d", 0, 0.5, 0.25], ["Pd", "8g", 0, 0.5, 0.088], ["Sb", "4e", 0, 0, 0.3313]], "relaxed_in": "r²SCAN", "starting_structure": "a calculated one from the Alexandria database"}, "ground_state": {"method": "r²SCAN", "program": "dft", "energy_above_hull_meV_per_atom": 30, "magnetic_order": "none"}, "notes_on_the_results": {"notes": ["The free electrons' plasma energy is 3.20 eV (3.2 across c and 3.1 along c). The mean ε₁ first rises through zero at 0.51 eV, but with an ε₂ of 38 that is too damped to count as a plasmon. The mean ε has no plasmon up to 24 eV.", "Up to 8 eV, the mean ε₂ of the transitions between bands has local peaks of 48 at 1.0 eV and 34 at 1.8 eV. It is already over 1 at 0.3 eV, the lowest energy that is looked at, so no onset is given.", "At 633 nm, by axis, ε is 5.0 + 24i across c and −8.7 + 49i along c. Depending on the polarisation, it reflects 53% across c and 70% along c, a contrast of 16 points by the unrounded values.", "The absorption of a small sphere of it in water has no strong, clear peak between 0.5 and 5 eV, but rises to 77 μm² per μm³ by 5 eV. The sphere's plasmon needs ε₁ near −3.5 and a small ε₂.", "From 1.86 eV to 2.34 eV, ε₁ is negative for one polarisation and positive for another, and that is the widest of several such stretches. But to count as hyperbolic it has to be larger in size than ε₂ in both, and no such range is 0.05 eV wide. Within that stretch it comes nearest at 2.16 eV, where ε is 5.4 + 22i across c and −13 + 37i along c."]}, "run_times": {"this_property": ["r²SCAN single point with independent-particle optics (10 atoms, 324 k-points, 162-point k-mesh for the optics, 186 bands, k·p interpolation between the k-points): 2.9 min on 4 vCPUs (AMD EPYC)."]}}